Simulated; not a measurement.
{"formula": "Ba2YbTaO6", "space_group": "R-3", "property": "relaxed structure and formation energy", "method": {"name": "r²SCAN", "program": "our DFT code", "known_error": "On oxides and halides in our tests, it missed measured formation enthalpies by 0.07 eV per atom and volumes by 1% on average. Its competing phases and elements may have used any of our builds. Put on one zero, their energies agreed within 0.13 meV per atom in nine of ten, but about one magnetic run in fifty ended in another state."}, "notes": ["The hull is built from a list of measured and predicted phases of these elements, in the same method. Most of those were relaxed by a learned potential and then loosely by DFT, which in a few left the potential's cell as it was.", "In our tests the cohesive energies of 22 transition metals missed by 0.4 eV per atom on average, and a compound carries its elements' errors in proportion.", "The formation energy is relative to bcc Ba, fcc Yb, bcc Ta and O₂ molecules.", "r²SCAN binds trivalent Yb too weakly, by about 0.6 eV for each Yb atom beyond its usual error, and divalent YbCl₂ by 0.4, in our tests against measurement. It also puts Yb's filled 4f levels too high, which narrows the gap of a compound of divalent Yb or closes it.", "Beside the open 4f shell of trivalent Ce, Eu or Yb, the gap in r²SCAN usually opens at the 4f levels, and was 4 to 8 times too narrow in our tests on five oxides.", "With spin–orbit coupling a gap in r²SCAN is usually too narrow, so it needn't be nearer the real one than the gap without.", "r²SCAN can choose the wrong magnetic order, or give one to a crystal that really has none."], "caution": "Some of these results are doubtful; see the notes after them.", "values": {"formation_energy_eV_per_atom": -3.383, "energy_above_hull_meV_per_atom": 0, "cohesive_energy_eV_per_atom": 6.49, "band_gap_eV": 0.88, "gap_is_direct": false, "least_direct_gap_eV": 1.05, "density_g_per_cm3": 8.13, "volume_Å3_per_atom": 14.8, "magnetic_order": "ferromagnetic", "kind_of_order_is_decided_in_this_method": false, "net_moment_μB_per_formula_unit": 1.0, "formation_energy_with_spin_orbit_eV_per_atom": -3.394, "band_gap_with_spin_orbit_eV": 0.68, "dimensions_of_bonding": 3, "is_polar": false, "nearest_neighbours_Å": {"Ta–O": 2.0, "Yb–O": 2.21, "Ba–O": 2.88}, "neighbours": {"Ba": "12 O at 2.88 to 3.07 Å [BaO₁₂ cuboctahedron]", "Yb": "6 O at 2.21 Å [YbO₆ octahedron]", "Ta": "6 O at 2.00 Å [TaO₆ octahedron]", "O": "1 Ta at 2.00 Å, 1 Yb at 2.21 Å and 4 Ba at 2.88 to 3.07 Å"}, "shortest_distances_of_other_pairs_Å": {"Ba–Ta": 3.62, "Ba–Yb": 3.63}, "lowest_mixture_of_other_formulas": [{"formula": "Ba4Ta2O9", "space_group": "P6_3/m", "share_of_atoms": 0.75, "formation_energy_eV_per_atom": -3.232, "structure_is_from": "the Materials Project"}, {"formula": "Yb2O3", "space_group": "Ia-3", "share_of_atoms": 0.25, "formation_energy_eV_per_atom": -3.469, "structure_is_from": "the Materials Project"}], "energy_above_that_mixture_meV_per_atom": -91}, "measured": ["Measured at an unlisted temperature, in space group Fm-3m: a = 8.390 Å (Taira and Hinatsu, Journal of Solid State Chemistry 150, 31, 2000; COD 1522005). The relaxed volume is 0.3% larger. The relaxed crystal is less symmetric than the measured one: its cell's shape differs by strains of up to 0.3%, and its atoms are displaced by up to 0.10 Å.", "Measured on Ba2YbTaO6 (Fm-3m): volume 14.77 Å³/atom (diffraction)."], "structure": {"cell": {"a": 5.946, "c": 14.504}, "sites": [["Ba", "6c", 0, 0, 0.2503], ["Yb", "3a", 0, 0, 0], ["Ta", "3b", 0, 0, 0.5], ["O", "18f", 0.0176, 0.4929, 0.2461]], "relaxed_in": "r²SCAN", "before_relaxation": {"source": "a guess, made by putting other elements into another crystal's structure, and relaxing or resizing it with learned potentials", "space_group": "I4/m", "cell": {"a": 5.931, "c": 8.402}, "sites": [["Ba", "4d", 0, 0.5, 0.25], ["Yb", "2a", 0, 0, 0], ["Ta", "2b", 0, 0, 0.5], ["O", "4e", 0, 0, 0.2623], ["O", "8h", 0.2527, 0.2717, 0]]}}, "notes_on_the_results": {"notes": ["DFT reaches this structure both by itself and after a learned potential has taken the relaxation's first steps. No distortion of lower symmetry was looked for, except any that an order of spins or orbitals brings, so the crystal may be unstable against one.", "The values with spin–orbit coupling rest on a further run, with no atom moved and the spins started at 55° to c. All the others leave it out. In our tests on six compounds, our DFT code and VASP differed by 0.01 eV per atom on average in the coupling's effect on the formation energy.", "The crystal's relaxation began in space group I4/m with 10 atoms in the primitive cell, and didn't keep that symmetry.", "Through its 12 O, Ba shares faces with 6 Ba, 4 Yb and 4 Ta, and corners with 12 Ba. Through its 6 O, Yb shares faces with 8 Ba, and corners with 6 Ta. Through its 6 O, Ta shares faces with 8 Ba, and corners with 6 Yb.", "Another structure of this formula, a measured one (COD 1522005) in space group Fm-3m, is level with the crystal, and has nearly the same volume.", "The magnetic order is undecided, since the lowest states are too close to rank with confidence.", "The gap depends on the order: in r²SCAN and on the same k-points, another state, with opposed spins and no net moment, has a gap that is 0.11 eV wider.", "The band gap is indirect, from Γ to the zone-boundary point k = (0, 0, 1.5). Both edges of the gap belong to the minority spin. The least direct gap within one spin lies at a point near k = (0, 0.19, 0.15). Here k is in the reciprocal axes of the conventional cell.", "The starting and relaxed structures are both distorted forms of one more symmetric crystal, but about different axes of it. So the two cells' axes are turned against each other, and their lengths and sites can't be compared one by one. The given structure, and any values by direction, are those of one domain of that distortion. A mixture of domains, or warmth, could average the distortion out."]}, "run_times": {"relaxation_and_ground_state": ["The learned potential PET-MAD, first guess at the structure, which DFT may not use (10 atoms): 12 s on 4 vCPUs (Intel Xeon).", "Our DFT code, r²SCAN single point, 6 runs: from 12 s (10 atoms, 5×5×5 k-mesh, light settings) to 57 s (20 atoms, 64 k-points, spin-polarised, light settings) on 4 vCPUs (Intel Xeon), summing to 4.2 min.", "Our DFT code, r²SCAN single point, 2 runs (spin-polarised): 28 s (20 atoms, 64 k-points, light settings) and 47 s (10 atoms, 8×8×8 k-mesh) on 16 vCPUs (Intel Xeon).", "Our DFT code, r²SCAN relaxation, 4 runs (10 atoms, spin-polarised): from 32 s (5×5×5 k-mesh, 4 steps) to 53 s (5×5×5 k-mesh, 9 steps) on 16 vCPUs, summing to 2.7 min.", "Our DFT code, r²SCAN single point, 3 runs (spin-polarised): from 11 s to 23 s (both of those: 20 atoms, 64 k-points, light settings) on 16 vCPUs, summing to 56 s.", "Our DFT code, r²SCAN relaxation, 3 runs (20 atoms, spin-polarised): from 32 s (140 k-points, 2 steps) to 67 s (32 k-points, 8 steps) on 16 vCPUs, summing to 2.5 min.", "Our DFT code, r²SCAN single point with band energies, 3 runs (10 atoms, spin-polarised): from 9 s (108 k-points, bands at 17 k-points) to 53 s (7×7×7 k-mesh, bands at 89 k-points) on 16 vCPUs, summing to 1.8 min.", "Our DFT code, r²SCAN+SOC single point with band energies, 2 runs (10 atoms, 108 k-points): 55 s (bands at 17 k-points) and 64 s (with a search for the band edges over many further k-points) on 16 vCPUs (Intel Xeon).", "Together these used 3.3 vCPU-hours."]}}